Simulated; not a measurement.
{"formula": "Li6BeZrF12", "space_group": "I4_1/amd", "property": "band gap", "method": {"name": "HSE06, without phonons or spin–orbit coupling, but for the values that name the coupling", "program": "dft"}, "notes": ["HSE06's band edges were sought on its k-mesh, at points where the ground state's bands lie at or near their edges, and where its own levels pointed to a narrower gap. So a place that symmetry doesn't fix is usually taken from those bands, and is only rough.", "Coordinates of k are in the reciprocal axes of the conventional cell."], "structure": {"origin_choice": 2, "cell": {"a": 6.542, "c": 18.397}, "sites": [["Li", "8e", 0, 0.25, 0.103], ["Li", "16f", 0.2352, 0, 0], ["Be", "4a", 0, 0.75, 0.125], ["Zr", "4b", 0, 0.25, 0.375], ["F", "16h", 0, 0.0197, 0.2901], ["F", "16h", 0, 0.0365, 0.5772], ["F", "16h", 0, 0.0572, 0.9255]], "relaxed_in": "r²SCAN", "starting_structure": "a measured one from the Crystallography Open Database"}, "values": {"band_gap_eV": 8.74, "gap_type": "indirect, but nearly direct", "valence_top_at": "near k = (0.36, 0, 1)", "conduction_bottom_at": "near k = (0.38, 0.38, 0)", "least_direct_gap_eV": 8.76, "least_direct_gap_at": "near k = (0.4, 0, 1)", "band_gap_with_spin_orbit_eV": 8.74}, "ground_state": {"method": "r²SCAN", "program": "dft", "energy_above_hull_meV_per_atom": 10, "band_gap_eV": 7.14, "magnetic_order": "none"}, "notes_on_the_results": {"notes": ["Spin–orbit coupling doesn't change the gap in r²SCAN on this structure, and so is taken not to change HSE06's."], "on_the_method": {"known_error": "In our tests on 19 halides to which it gave over 6 eV, HSE06 was 2 eV narrower than the measured gap on average."}}, "run_times": {"this_property": ["HSE06 single point with band energies (40 atoms, 16 k-points, bands at 5 k-points): 35 s on 16 vCPUs (AMD EPYC).", "r²SCAN+SOC single point with band energies (40 atoms, 32 k-points, with a search for the band edges over many further k-points): 25 s on 16 vCPUs (AMD EPYC).", "Together these used 16 vCPU-minutes.", "Of these, the runs added for a study of the band edges with spin–orbit coupling (methods run: r²SCAN+SOC) used 6.7 vCPU-minutes.", "A calculation may also rest on runs that weren't added for it."]}}